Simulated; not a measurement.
{"formula": "TiTa14Cr", "space_group": "Cmmm", "property": "magnetic ground state among collinear orders", "method": {"name": "r²SCAN", "program": "dft", "known_error": "On metals of V to Ni other than oxides and halides in our tests, it told rightly whether a magnet has a net moment or is an antiferromagnet in 82 of 96, made strong magnets' net moments 14% too large on average, and gave moments to 13 of 22 that have no magnetic order. Its competing phases and elements may have used any of our builds. Put on one zero, their energies agreed within 0.13 meV per atom in nine of ten, but about one magnetic run in fifty ended in another state."}, "notes": ["The moments are spins alone, and a site's is that within a sphere whose radius is about 0.4 of its atom's shortest bond.", "A label such as Ta2 counts that element's sites, in the structure's order.", "The values with spin–orbit coupling rest on a further run, with no atom moved and the spins started along c. All the others leave it out.", "Moments that are too large can reverse the polarisation's sign, as they do in iron.", "r²SCAN puts the magnetic metals Cr, Fe and Co too low in energy beside many of their compounds, so one that has been made can seem unstable, most of all where that element is among its competing phases.", "In our tests r²SCAN made most magnetic metals' net moments too large, a few by over half. A weak moment can be several times too large, and even a large one may not be real."], "caution": "Some of these results are doubtful; see the notes after them.", "values": {"magnetic_order": "ferrimagnetic", "kind_of_order_is_decided_in_this_method": true, "net_moment_μB_per_formula_unit": 0.11, "magnetisation_T": 0.004, "site_moments_μB": {"Ti": -0.78, "Ta2": -0.09, "Ta3": -0.22, "Ta6": -0.1, "Cr": 2.39}, "spin_polarisation_at_fermi_level_percent": -5, "with_spin_orbit": {"sizes_of_spin_moments_μB": {"Ti": 0.81, "Ta": {"from": 0.01, "to": 0.23}, "Cr": 2.44}, "net_spin_moment_μB_per_formula_unit": 0.21}, "without_it_on_the_same_k_points": {"sizes_of_spin_moments_μB": {"Ti": 0.83, "Ta": {"from": 0.01, "to": 0.24}, "Cr": 2.46}, "net_spin_moment_μB_per_formula_unit": 0.26}, "list_of_orders": [{"order": "parallel spins on Cr with Ti opposed", "energy_meV_per_magnetic_atom": 0}, {"order": "spins opposed in all of the Cr–Cr pairs at 5.69 Å, none at 6.60 Å and all at 9.26 Å", "energy_meV_per_magnetic_atom": 9.2}, {"order": "spins opposed in none of the Cr–Cr pairs at 5.69 Å, none at 6.60 Å and all at 9.26 Å", "energy_meV_per_magnetic_atom": 12.9}, {"order": "spins opposed in all of the Cr–Cr pairs at 5.69 Å, none at 6.60 Å and none at 9.26 Å", "energy_meV_per_magnetic_atom": 16.3}]}, "structure": {"cell": {"a": 6.592, "b": 9.28, "c": 9.263}, "sites": [["Ti", "2a", 0, 0, 0], ["Ta", "2c", 0.5, 0, 0.5], ["Ta", "2d", 0, 0, 0.5], ["Ta", "4e", 0.25, 0.25, 0], ["Ta", "4f", 0.25, 0.25, 0.5], ["Ta", "8n", 0, 0.2483, 0.2474], ["Ta", "8o", 0.2533, 0, 0.245], ["Cr", "2b", 0.5, 0, 0]], "relaxed_in": "r²SCAN", "starting_structure": "a guess, made by putting other elements into a known structure and scaling its cell"}, "ground_state": {"method": "r²SCAN", "program": "dft", "energy_above_hull_meV_per_atom": 55}, "notes_on_the_results": {"notes": ["By their coarse meshes of k-points, the list's energies can be several meV off.", "The polarisation is averaged over about 0.1 eV, and is negative since it favours the minority spin.", "This is the lowest state found from nine collinear starts. The list's distances and energies, per Cr, are from rougher runs with fewer k-points, on the structure relaxed from parallel spins. With the two compared states relaxed and with the full k-points, the best other state whose large spins aren't parallel lies 15.8 meV per Cr higher. The list leaves out further states, from +21 up."]}}